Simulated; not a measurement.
{"defect": "O in place of N", "passivant": "H", "place": "4.2 Å into the GaN from interface 1, the Ga face, (0001), of GaN under Al₀.₂₅Ga₀.₇₅N", "stack": "Al₀.₂₅Ga₀.₇₅N on GaN(0001)", "series": ["H beside an impurity on one N site of GaN (at N97) in a stack of Al₀.₂₅Ga₀.₇₅N on GaN(0001), by the impurity"], "model": "The clean cell has 320 atoms and is 12.7 × 11.0 Å in the plane. It repeats 13 Å of GaN and 13 Å of Al₀.₂₅Ga₀.₇₅N, with no vacuum. The cell is a coherent (0001) superlattice of 13 Å of GaN and 13 Å of Al₀.₂₅Ga₀.₇₅N, with GaN's r²SCAN lattice constant in the plane (a = 3.184 Å). The Al₀.₂₅Ga₀.₇₅N is stretched by 0.7%. An alloy is ordered, so that each site's four neighbours have their sublattice's mean composition, and its band edges differ somewhat from a random one's. The stack has no carriers to screen its interfaces' polarisation charges, so each layer has a field, and there is no electron gas. It was built from the ideal lattices, and r²SCAN relaxed its atoms and its period.", "method": "Plane-wave PAW DFT in our DFT code, with waves that fade out about a cutoff of 510 eV and end at 561, the one k-point (¼, ¼, ¼) and 0.01 eV of Gaussian smearing. The meta-GGA r²SCAN and the screened hybrid HSE06 each relaxed all the atoms, at a fixed lattice. The learned potential PET-MAD, which knows no charge, relaxed 52 starts of the bare defect and 88 with the passivant, and proposed their forms. Rough neutral single points, and then the relaxed states' orbitals, suggested which charges could be stable with the Fermi level between about -0.2 and 3.5 eV on HSE06's scale below. No charge past ±4 was tried, nor past ±2 in a cell that differs from the clean one only by an O atom or an added H. r²SCAN relaxed the likeliest forms, and any that were built by rule, with the charge +1 or 0 when bare and +2, +1 or 0 with the passivant. In each charge that the bare defect or the passivated one held, it also relaxed any new form among the lowest two that another learned potential found from those forms and 32 or more distortions. For the bare and the passivated defect that search had two rounds, whose starts and forms are counted together, repeats included. The second had more and other distortions, and handed up to twice as many forms to r²SCAN. HSE06 relaxed the lowest of them, and further starts. Each charge's lowest state was then solved again with a free spin and a search for lower electronic states. A charge counts only if it stays at the defect, and its periodic images are removed by this study's own solution of Komsa and Pasquarello's model for layered dielectrics. The single points are only of the charges that HSE06 holds. So small a cell can't show a shallow level. A layer's band edges are calculated apart, in the same functional on a k-mesh, and lined up by the potential at its inner atoms. They are the bulk material's, and lack a thin layer's confinement, though a monolayer's are those of the lone sheet. A crystal's have r²SCAN's shift from spin–orbit coupling, which nothing else has, and a glass's lie in the tails of its bands. No energy has vibrations or temperature.", "known_errors": "Against 10 measured activation energies of H₂'s reaction with dangling bonds and of the H's loss, with zero-point terms, HSE06 was 0.35 eV off on average (16% of their size). That missed our marks, but beat predicting no change between like cases. The others' mean misses were: HISS 0.36 eV (17%), r²SCAN 0.39 eV (18%). At the Si and Ge of a channel, its barriers counted from H₂ in the gas were on average 0.33 eV too low (21%), and its energies to free an H atom 0.48 eV too high (18%). Some of the measured barriers count from H₂ dissolved in the oxide, which could move that first error by 0.1 eV (6%) either way. Those are all in Si, SiGe, SiC or SiO₂, and no other material's, passivant's or step's energy was checked. r²SCAN's anharmonic X–H stretches were on average 2.6% from 12 measured ones, some of them on free surfaces. That failed our check, as it did no better between like cases than predicting no change. Against 10 measured levels of dangling bonds at Si and SiC under SiO₂, HSE06 was 0.58 eV off on average (28% of the gap). That failed our check, as it did no better between like cases than predicting no change. On Si its +1/0 levels were on average 0.31 eV too low (28%), and its 0/−1 levels 0.13 eV too high (12%). On SiC those of a C adatom over a second-layer C, which may not be the measured centre, were 2.01 eV too high (62%). Against 46 measured levels of main-group defects in bulk crystals, placed in the middle of such stacks' channels, HSE06 gave a value for 43, and was 0.13 eV off on average (7% of the gap). That missed our marks, but beat predicting no change between like cases. Against 24 measured levels of transition metals placed likewise, HSE06 was 0.18 eV off on average (13% of the gap). That passed our check. Against 7 measured valence offsets of heterojunctions, HSE06 was 0.12 eV off on average (23% of their size). That missed our marks, but beat predicting no change between like cases. HSE06's isotropic hyperfine couplings were a median of 22% from 9 measured ones. That missed our marks, but beat predicting no change between like cases. A 4×4 k-mesh moved r²SCAN's formation energies of seven defects by up to 0.03 eV (about 1%) in a stack on Si that is 12 Å wide, and a Si vacancy's by 0.18 eV (about 5%) in one of 11 Å. The search for forms had one round unless the method says two, and it can miss a lower one, above all in a glass. After one round, a harder search put some charge over 0.1 eV lower in r²SCAN in 18 of 70 random defects, by 0.55 eV on average (19% of those formation energies) and up to 1.3. After two, a third round did so in 8 of 50 others, by 0.47 eV on average (23% of those formation energies) and up to 1.0. A state with fewer than two unpaired electrons had our DFT code's light search for lower electronic states, and its standard one lowered none of 180 such states. In 139 defects, VASP's r²SCAN levels on the same structures differed by 0.02 eV on average (0.8% of the first layer's HSE06 gap). In 73 cases drawn at random, a wider search from another seed found a passivated form over 0.1 eV lower in r²SCAN for 21, by up to 3.44 eV (74% of its binding energy). In 69 cases, VASP's r²SCAN binding energy on the same structures differed by 0.03 eV on average (0.5%).", "notes": ["In HSE06's charge +2 and 0 the passivant isn't bonded to O321, as it is in the rest. A level between the two sorts moves the passivant, which may have a barrier.", "The lone interstitial: In HSE06's charge +1 it brings the new bond N77–H321. In HSE06's charge −1 it brings the new bonds Ga81–H321, Ga88–H321 and Ga96–H321.", "Bare: None of the other charges that were tried gave HSE06 a deep level in that range. This cell can't show a shallow level.", "With the passivant: In charge +1 the atoms ended in different forms in HSE06 and r²SCAN, so part of their difference is one of structure.", "With the passivant: At a level outside the gap of GaN, one of the two charges would in time give its carrier to those bands. It stays at the defect here, since this thin cell's gap is wider or its own atoms hold it."], "conventions": "Edges, levels and orbitals count from each functional's own valence edge of GaN, where that layer comes nearest to the bare defect, though a lone interstitial inside that layer counts from the edge at its own place. A built-in field makes that edge vary with depth, which moves any energy that changes the charge. A binding energy is what it takes to remove the passivant, and a reaction energy is negative where passivation gives energy off. An energy at an edge or at mid-gap has the Fermi level there in GaN, and each defect in its lowest held charge. Atoms keep their numbers in the clean stack, added ones follow those, and z runs across the layers. Each near atom is at its periodic image nearest the defect, so a bond may cross the cell's edge. An IAO charge is an atom's charge in our DFT code's intrinsic atomic orbitals.", "band_edges_eV": {"HSE06": {"GaN": {"valence": 0.0, "conduction": 3.21}, "Al₀.₂₅Ga₀.₇₅N": {"valence": -0.25, "conduction": 3.46}}, "HISS": {"GaN": {"valence": 0.0, "conduction": 4.06}, "Al₀.₂₅Ga₀.₇₅N": {"valence": -0.28, "conduction": 4.31}}, "TASK": {"GaN": {"valence": 0.0, "conduction": 3.11}, "Al₀.₂₅Ga₀.₇₅N": {"valence": -0.26, "conduction": 3.41}}, "r²SCAN": {"GaN": {"valence": 0.0, "conduction": 2.36}, "Al₀.₂₅Ga₀.₇₅N": {"valence": -0.25, "conduction": 2.65}}, "G₀W₀ from HSE06, in the bulk crystal, on HSE06's scale, with no like correction to the defect's levels": {"known_error": "G₀W₀'s edges aren't shown to be better than the hybrids'. It has no vertex terms or vibrations, its gap of Si is 1.41 eV, or 26% over the 1.12 measured at room temperature, and a start from r²SCAN made seven crystals' gaps 6 to 15% narrower.", "GaN": {"valence": -0.8, "conduction": 3.11}, "Al₀.₂₅Ga₀.₇₅N": {"valence": -1.08, "conduction": 3.4}}}, "binding_energy_eV": {"against a free H atom": {"with both in charge +1": {"HSE06": -0.68, "HISS": -0.71, "r²SCAN": -0.55}, "at the valence edge": {"HSE06": 2.61, "HISS": 3.05, "r²SCAN": 2.08}, "at mid-gap": {"HSE06": 1.01, "HISS": 1.02, "r²SCAN": 0.9}, "at the conduction edge": {"HSE06": 1.18, "HISS": 1.59, "r²SCAN": 0.98}}, "against interstitial H, as found at one place 5.3 Å into the GaN": {"at the valence edge, where HSE06 gives that the charge +1": {"HSE06": -0.36, "r²SCAN": -0.35}, "at mid-gap, where HSE06 gives that the charge +1": {"HSE06": -0.36, "r²SCAN": -0.35}, "at the conduction edge, where HSE06 gives that the charge −1": {"HSE06": 0.74, "r²SCAN": 0.7}}}, "reaction_energy_at_mid-gap_eV": {"exchanging atoms with H₂ molecules": {"HSE06": 1.26, "HISS": 1.24, "r²SCAN": 1.44}}, "effect on the gap of GaN": {"bare, it has the charge +1 across the gap, as a fixed charge or an ionised donor; with the passivant, it has a deep level in the gap": ["HSE06", "HISS", "TASK", "r²SCAN"]}, "lowest_held_charges_as_the_Fermi_level_rises_through_that_gap": {"bare": {"HSE06": ["+1"], "HISS": ["+1"], "TASK": ["+1"], "r²SCAN": ["+1"]}, "passivated": {"HSE06": ["+2", "0"], "HISS": ["+2", "0"], "TASK": ["+2", "0"], "r²SCAN": ["+2", "0"]}}, "charge_transition_levels_eV": {"bare": "No deep level was found.", "passivated": {"+2/+1, which are never the lowest together in HSE06": {"HSE06": 3.29, "HISS": 3.76, "TASK": 3.1, "r²SCAN": 2.63}, "+2/0": {"HSE06": 2.32, "HISS": 2.76, "TASK": 1.92, "r²SCAN": 1.73}, "+1/0, which are never the lowest together in HSE06": {"HSE06": 1.35, "HISS": 1.75, "TASK": 0.75, "r²SCAN": 0.84}}}, "agreement_of_the_functionals": {"spread_of_the_binding_energy_at_mid-gap": "0.12 eV, or 12% of HSE06's binding energy", "all_give_the_reaction_with_the_elements_one_sign": true}, "bare_at_mid-gap_in_HSE06": [{"charge": "+1", "net_spin_moment_mu_B": 0, "atoms": [{"atom": "O321", "bonds_angstrom": {"Ga121": 2.027, "Ga117": 2.028, "Ga125": 2.029, "Ga81": 2.056}, "bond_angles_degrees": [109.0, 109.0, 109.0, 109.9, 109.9, 110.0], "iao_charge": -0.7}], "new_bonds_angstrom": {"Ga81–O321": 2.06, "Ga117–O321": 2.03, "Ga121–O321": 2.03, "Ga125–O321": 2.03}, "largest_move_of_a_host_atom_angstrom": {"within 5 Å": 0.1, "beyond": 0.01}, "included_correction_for_periodic_images_eV": 0.1}], "passivated_in_HSE06": [{"charge": "+2", "net_spin_moment_mu_B": 0, "atoms": [{"atom": "O321", "bonds_angstrom": {"Ga117": 2.007, "Ga125": 2.042, "Ga121": 2.045, "Ga81": 2.054}, "bond_angles_degrees": [107.6, 108.9, 108.9, 109.2, 110.3, 111.9], "iao_charge": -0.7}, {"atom": "H322", "bonds_angstrom": {"N112": 1.004}, "iao_charge": 0.24}, {"atom": "Ga96", "bonds_angstrom": {"N75": 1.877, "N68": 1.879, "N69": 1.888, "N48": 2.347}, "bond_angles_degrees": [92.4, 92.5, 92.6, 119.5, 119.6, 120.4], "iao_charge": 0.86, "iao_charge_in_the_clean_stack": 0.85}, {"atom": "N112", "bonds_angstrom": {"H322": 1.004, "Ga117": 1.925, "Ga116": 1.956, "Ga123": 1.974}, "bond_angles_degrees": [102.8, 104.4, 105.1, 112.1, 114.0, 116.7], "iao_charge": -0.79, "iao_charge_in_the_clean_stack": -0.85}], "new_bonds_angstrom": {"N48–Ga96": 2.35, "Ga81–O321": 2.05, "N112–H322": 1.0, "Ga117–O321": 2.01, "Ga121–O321": 2.05, "Ga125–O321": 2.04}, "broken_bonds_angstrom": {"Ga96–N112": 2.97}, "largest_move_of_a_host_atom_angstrom": {"within 5 Å": 0.78, "beyond": 0.04}, "included_correction_for_periodic_images_eV": 0.33, "near_atoms_angstrom": {"O321": [-0.56, 0.34, 0.35], "Ga81": [-0.58, 0.33, -1.71], "Ga117": [1.09, 1.22, 1.08], "Ga121": [-0.57, -1.6, 1.02], "N105": [2.59, 0.33, 0.34], "N101": [1.02, -2.42, 0.34], "N73": [-0.57, -1.51, -2.23], "Ga125": [-2.24, 1.29, 1.02], "N69": [1.02, 1.21, -2.29], "Ga85": [1.03, -2.43, -1.62], "Ga89": [2.63, 0.33, -1.62], "Ga113": [2.62, -1.52, 1.0], "H322": [1.02, 3.09, -0.42], "N112": [1.01, 3.08, 0.59], "N137": [-0.57, -1.5, 2.93], "N133": [1.01, 1.24, 2.98], "Ga145": [-0.58, 0.32, 3.61], "N65": [2.61, -1.51, -2.25], "N106": [-3.74, 0.33, 0.34], "N141": [-2.16, 1.25, 2.94], "Ga96": [1.02, 3.1, -2.38], "Ga116": [-0.63, 4.05, 1.05], "N68": [-0.61, 4.03, -2.3], "Ga123": [2.67, 4.04, 1.05], "N75": [2.65, 4.03, -2.31], "N48": [1.02, 3.09, -4.73]}}, {"charge": "+1", "net_spin_moment_mu_B": 1, "atoms": [{"atom": "O321", "bonds_angstrom": {"H322": 1.073, "Ga121": 2.015, "Ga125": 2.016, "Ga117": 2.016}, "bond_angles_degrees": [96.7, 96.7, 96.7, 118.7, 118.7, 118.7], "iao_charge": -0.65}, {"atom": "H322", "bonds_angstrom": {"O321": 1.073, "Ga81": 1.793}, "bond_angles_degrees": [180.0], "iao_charge": 0.22}, {"atom": "Ga81", "bonds_angstrom": {"H322": 1.793, "N77": 1.922, "N69": 1.922, "N73": 1.922}, "bond_angles_degrees": [100.5, 100.5, 100.5, 116.7, 116.8, 116.8], "iao_charge": 0.63, "iao_charge_in_the_clean_stack": 0.85}], "new_bonds_angstrom": {"Ga81–H322": 1.79, "Ga117–O321": 2.02, "Ga121–O321": 2.02, "Ga125–O321": 2.02, "O321–H322": 1.07}, "largest_move_of_a_host_atom_angstrom": {"within 5 Å": 0.38, "beyond": 0.04}, "hirshfeld_spins": {"Ga81": 0.28, "O321": 0.19, "H322": 0.13, "N69": 0.07}, "hyperfine_couplings_MHz": [{"atom": "Ga81", "isotope": "Ga-69", "isotropic": 861.9, "principal_values": [755.3, 755.3, 1075.2]}, {"atom": "O321", "isotope": "O-17", "isotropic": -218.9, "principal_values": [-282.3, -187.3, -187.2]}, {"atom": "H322", "isotope": "H-1", "isotropic": 84.0, "principal_values": [46.5, 46.5, 159.2]}, {"atom": "N77", "isotope": "N-14", "isotropic": 21.4, "principal_values": [17.7, 17.8, 28.6]}], "localised_orbitals": [{"eV": 1.41, "spin": "up", "filling": 1.0, "share_on_the_near_atoms": 0.87, "largest_shares": {"H322": 0.29, "Ga81": 0.15, "O321": 0.15, "N69": 0.08}}, {"eV": 3.3, "spin": "down", "filling": 0.0, "share_on_the_near_atoms": 0.64, "largest_shares": {"H322": 0.19, "Ga81": 0.1, "O321": 0.09, "N69": 0.05}}], "included_correction_for_periodic_images_eV": 0.1}, {"charge": "0", "net_spin_moment_mu_B": 0, "atoms": [{"atom": "O321", "bonds_angstrom": {"Ga125": 1.878, "Ga117": 1.954, "Ga121": 1.954}, "bond_angles_degrees": [111.3, 120.2, 120.2], "iao_charge": -0.74}, {"atom": "H322", "bonds_angstrom": {"Ga81": 1.622}, "iao_charge": -0.2}], "new_bonds_angstrom": {"Ga81–H322": 1.62, "Ga117–O321": 1.95, "Ga121–O321": 1.95, "Ga125–O321": 1.88}, "largest_move_of_a_host_atom_angstrom": {"within 5 Å": 0.24, "beyond": 0.05}, "localised_orbitals": [{"eV": 0.57, "spin": "both", "filling": 1.0, "share_on_the_near_atoms": 0.81, "largest_shares": {"H322": 0.32, "N69": 0.12, "N73": 0.12, "O321": 0.08}}], "included_correction_for_periodic_images_eV": 0.0}], "hydrogen's_vibrations_in_r²SCAN": {"charge": "+2", "stretches_with_only_that_bond's_atoms_moving_per_cm": [{"bond": "N112–H322", "length_angstrom": 1.031, "with_H": {"harmonic": 3254, "anharmonic_fundamental": 3075}, "with_D": {"harmonic": 2377, "anharmonic_fundamental": 2282}}], "harmonic_modes_of_its_H_with_all_other_atoms_held_per_cm": [866, 912, 3145], "their_zero_point_energy_eV": {"H": 0.305, "D": 0.216}}, "higher_forms_with_the_passivant": {"charge +2": {"r²SCAN": [{"eV_higher": 0.2, "net_spin_moment_mu_B": 0, "new_bonds_angstrom": {"Ga81–O321": 2.06, "Ga117–O321": 1.98, "Ga121–O321": 2.03, "Ga125–O321": 2.03, "N133–H322": 1.02, "Ga153–H322": 1.87}, "broken_bonds_angstrom": {"N133–Ga153": 2.74}}, {"eV_higher": 0.24, "net_spin_moment_mu_B": 0, "new_bonds_angstrom": {"Ga81–O321": 2.08, "N105–H322": 1.03, "Ga117–O321": 2.01, "Ga121–O321": 2.05, "Ga125–O321": 2.04}}, {"eV_higher": 0.31, "net_spin_moment_mu_B": 0, "new_bonds_angstrom": {"N77–H322": 1.03, "Ga81–O321": 2.04, "Ga117–O321": 2.04, "Ga121–O321": 2.04, "Ga125–O321": 2.06}}, {"eV_higher": 0.46, "net_spin_moment_mu_B": 0, "new_bonds_angstrom": {"Ga81–O321": 2.11, "Ga117–O321": 2.03, "Ga121–O321": 1.99, "Ga125–O321": 2.03, "N137–H322": 1.02, "Ga149–H322": 1.93, "Ga158–H322": 1.93}}, {"eV_higher": 0.73, "net_spin_moment_mu_B": 0, "new_bonds_angstrom": {"N33–Ga81": 2.29, "Ga117–O321": 2.08, "Ga121–O321": 2.08, "Ga125–O321": 2.08, "O321–H322": 0.97}}, {"eV_higher": 0.94, "net_spin_moment_mu_B": 0, "new_bonds_angstrom": {"Ga81–O321": 2.17, "Ga117–O321": 2.11, "Ga121–O321": 2.11, "O321–H322": 0.98}}, {"eV_higher": 1.07, "net_spin_moment_mu_B": 0, "new_bonds_angstrom": {"Ga81–O321": 2.08, "N104–H322": 1.4, "N112–H322": 1.4, "Ga116–H322": 1.78, "Ga117–O321": 2.02, "Ga121–O321": 2.0, "Ga125–O321": 2.02}}]}, "charge +1": {"HSE06": [{"eV_higher": 0.04, "net_spin_moment_mu_B": 1, "new_bonds_angstrom": {"Ga81–O321": 2.11, "Ga117–O321": 2.03, "Ga121–O321": 2.03, "Ga125–O321": 1.99}}]}}, "run_times": ["r²SCAN relaxation in our DFT code, 19 runs (320 to 321 atoms): 90 to 454 s each on 16 vCPUs (AMD EPYC, Intel Xeon).", "search of the defect's forms with the learned potential PET-MAD, 6 runs (320 to 321 atoms): 130 to 531 s each on 16 vCPUs (Intel Xeon).", "r²SCAN single point with a search for lower states in our DFT code, 4 runs (320 to 321 atoms): 120 to 297 s each on 32 vCPUs (AMD EPYC, Intel Xeon).", "r²SCAN rough single points on the proposed forms in our DFT code, 17 runs (320 to 321 atoms): 137 to 1,087 s each on 16 vCPUs (AMD EPYC, AMD EPYC 9755, Intel Xeon).", "r²SCAN relaxation in our DFT code, 30 runs (320 to 321 atoms): 11 to 22 s each on one H100.", "relaxations with a learned potential, and not DFT, 15 runs (320 to 321 atoms): 6 to 20 s each on one shared H100.", "r²SCAN single point with a search for lower states in our DFT code, 4 runs (320 to 321 atoms): 15 to 18 s each on one H100.", "HSE06 relaxation in our DFT code (320 atoms): 226 s on 32 vCPUs (AMD EPYC).", "HSE06 single point with a search for lower states in our DFT code, 4 runs (320 to 321 atoms): 48 to 52 s each on one H200.", "HSE06 relaxation in our DFT code, 8 runs (320 to 321 atoms): 17 to 33 s each on one H100.", "HSE06 single point with a search for lower states in our DFT code, 4 runs (320 to 321 atoms): 52 to 91 s each on one H100.", "HISS single point with a search for lower states in our DFT code, 4 runs (320 to 321 atoms): 66 to 68 s each on one H100.", "HISS single point with a search for lower states in our DFT code (320 atoms): 78 s on one H200.", "TASK single point with a search for lower states in our DFT code, 4 runs (320 to 321 atoms): 15 to 19 s each on one H100.", "TASK single point with a search for lower states in our DFT code (320 atoms): 158 s on 32 vCPUs (AMD EPYC).", "r²SCAN displacements of hydrogen in our DFT code (321 atoms): 1,317 s on 16 vCPUs (AMD EPYC 9755).", "r²SCAN relaxation in our DFT code, 7 runs (321 atoms): 105 to 498 s each on 32 vCPUs (AMD EPYC, Intel Xeon).", "HSE06 relaxation in our DFT code, 4 runs (321 atoms): 16 to 28 s each on one H200."]}